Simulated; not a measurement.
{"formula": "Ca(SCN)2", "space_group": "C2/c", "property": "point defect", "of": {"defect": "interstitial S"}, "method": {"name": "r²SCAN supercell at one k-point, searched from several starting structures in PBEsol, corrected for its size, and set against HSE06's band edges", "program": "VASP 6.6.1, with our DFT code for the band edges and the permittivity, and pydefect 0.10.1 for the correction"}, "notes": ["Charges from +2 to −2 were calculated, in a supercell of 56 atoms whose images lie 10.1 Å apart. There, at one mean-value k-point, away from Γ, VASP relaxed 22 defect structures with PBEsol, and then, with r²SCAN, the best at each charge that the defect held. A relaxation stops, often at its first step in the second functional, once it is predicted to gain under 4 meV more in the first or 8 meV in the second, and that gain is counted. One that runs out of steps may have up to 50 meV left. The size correction (after Kumagai and Oba) uses a static permittivity of 5.7 to 8.6 by axis.", "Each charge's spin was chosen at a k-point that splits degenerate levels, and in PBEsol unless another came close there, so a higher one may be the true one. Only its likeliest places were calculated, so a lower one may have been missed. Only the nearest neighbours are listed, so longer bonds may be left out.", "The remaining notes are on the crystal's structure and ground state.", "The gap in r²SCAN is typically 20 to 30% too narrow, by our tests."], "caution": "Some of these results are doubtful; see the notes after them.", "structure": {"cell": {"a": 9.754, "b": 6.404, "c": 7.761, "beta": 90.29}, "sites": [["Ca", "4e", 0, 0.0883, 0.25], ["C", "8f", 0.1162, 0.3599, 0.8979], ["N", "8f", 0.0566, 0.2128, 0.95], ["S", "8f", 0.2006, 0.4426, 0.3233]], "relaxed_in": "r²SCAN", "starting_structure": "a measured one from the Crystallography Open Database"}, "values": {"stable_charges": null, "transition_levels": null, "formation_energy_with_fermi_level_at_valence_band_top_eV": null, "formation_energy_with_fermi_level_in_mid_gap_eV": null}, "ground_state": {"method": "r²SCAN", "program": "our DFT code", "energy_above_hull_meV_per_atom": 193, "magnetic_order": "none"}, "notes_on_the_results": {"notes": ["The band edges are HSE06's, by our DFT code, 4.6 eV apart. Aligned by the mean electrostatic potential, HSE06's valence-band top lies 0.38 eV below r²SCAN's, and its conduction-band bottom 0.37 eV above r²SCAN's, whose gap is 3.84 eV with the supercell's settings. Unless it is said below, a deep level stays put while those edges move, so its depth changes by that edge's shift.", "The defect's levels aren't settled, since at a charge of −2 the whole cell rearranged. Started from the same rearrangement, the perfect supercell gains nothing that matters in PBEsol, so the rearrangement is the defect's own, and reaches too far for this cell.", "The study goes on without counting those runs of the defect, so none of the numbers below is settled. As the Fermi level rises through the gap, the defect's charge goes from +2 to +1, then 0, then −1, then −2. (+2/+1) lies 0.38 eV above the valence-band top and 4.21 eV below the conduction-band bottom. (+1/0) lies 0.62 eV above the valence-band top and 3.98 eV below the conduction-band bottom. (0/−1) lies 3.17 eV above the valence-band top and 1.43 eV below the conduction-band bottom. (−1/−2) lies 3.60 eV above the valence-band top and 1.00 eV below the conduction-band bottom.", "At a charge of −2, it has 2 C at 1.81 to 1.87 Å, and one S atom has moved 1.2 Å away from it. At a charge of −1, with one unpaired electron and 76% of the atoms' spin on one N, one S and one C, it has 1 S at 2.09 Å, and one S atom has moved 0.7 Å away from it. At a charge of 0, it has 1 S at 2.05 Å, and one S atom has moved 0.8 Å away from it. At a charge of +1, with one unpaired electron and 55% of the atoms' spin on one S, it has 2 S at 2.38 to 2.42 Å. At a charge of +2, it has 4 S at 2.33 to 2.58 Å, and 2 S atoms have moved 0.7 to 0.9 Å towards it.", "Formation energy, not settled: 1.94 eV with the Fermi level in mid-gap (0.94 eV at the valence-band top and −0.48 eV at the conduction-band bottom), with a chemical potential, counted from the element at 0 K, of 0.00 eV for S, in equilibrium with elemental S. By these energies the crystal can't form from N₂ at 1000 K and 1 bar (−1.03 eV for N), so, of the growths that its competing phases allow, the one that needs the least of that gas is taken, whether or not it is the best. Where the energy is below zero, the defect would form until it had moved the Fermi level. These energies put the crystal 188 meV per atom above its competing phases of other formulas, so it is taken as level with them, which narrows the chemical potentials' range or fixes them.", "At a charge of −1 the defect can capture a hole from the valence-band top, which frees 3.17 eV. Its luminescence isn't settled, since its levels aren't, so these numbers are only for information. The atoms then move, by 3.2 amu^½ Å in mass-weighted distance, and give 1.20 eV to phonons, so the emission peaks at 1.97 eV. Of that relaxation, 0.27 eV is the correction for the cell's size, mostly for the ions' polarisation beyond it. The motion and its forces are only those within the cell. By the forces that set off that motion, the phonons' mean energy is 79 meV, and so the Huang–Rhys factor is 15. That makes the band 0.73 eV wide at half its height in the cold, and 0.76 eV at 300 K. The two states' parabolas cross 0.81 eV up, which is the classical barrier to capture without light. Any error in HSE06's gap passes into these energies.", "At a charge of −2 at least one starting structure didn't settle, or rearranged the whole cell, and is left out. Not every starting structure settled in the search for a distortion that traps a hole at a charge of −2, so a lower state at a charge of −1 may have been missed.", "These further numbers aren't settled. Another state at a charge of −2 isn't counted, since the whole cell rearranged. If it is counted, then by r²SCAN's own states, at +2, +1, 0, −1 and −2, (−1/−2) lies 1.35 eV below the conduction-band bottom. At a charge of −1 the search for a trapped hole found one that is bound by 3.94 eV, but without the hole that structure relaxes in PBEsol to 0.33 eV below the counted one at −2. The distortion that traps the hole costs 0.39 eV, so that its light would peak at 0.27 eV."], "on_the_method": {"known_error": "This sort of defect wasn't checked systematically, but donors' levels deeper than 0.1 eV were 0.4 eV from measured ones on average, and anion vacancies' 0.6 eV; formation energies were 0.5 eV off for Schottky and Frenkel pairs, nearly all in halides, and a like calculation of neutral oxygen vacancies was 0.8 eV off."}}, "run_times": {"this_property": ["Our DFT code, r²SCAN single point (14 atoms, 48 k-points): 9 s on 4 vCPUs (Intel Xeon Platinum 8488C).", "Our DFT code, HSE06 single point with band energies (14 atoms, 24 k-points, bands at 7 k-points): 73 s on 16 vCPUs (AMD EPYC).", "Our DFT code, r²SCAN single point with band energies (14 atoms, 75 k-points, bands at 4 k-points): 12 s on 4 vCPUs (AMD EPYC).", "Our DFT code, r²SCAN DFPT Γ-point phonons, permittivity and Born charges with their ground state (14 atoms, 48 k-points, further k-points of its own for the field's response): 26 s on 16 vCPUs (AMD EPYC).", "pydefect, finite-size charge corrections, 28 runs: 2 to 5 s each on 4 vCPUs, summing to 72 s.", "Its runs, timed or not, include those on the perfect crystal, and any on an element, but not those behind its hull of competing phases."]}}